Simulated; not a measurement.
{"formula": "ZnAl2S4", "space_group": "Fd-3m", "property": "point defect", "of": {"defect": "Al on Zn's site"}, "method": {"name": "HSE06 supercell at one k-point, with the atoms held where r²SCAN left them after a search in PBEsol, and corrected for its size", "program": "VASP 6.6.1, with our DFT code for the band gap and the permittivities, and pydefect 0.10.1 for the correction", "known_error": "This sort of defect wasn't checked systematically, but donors' levels deeper than 0.1 eV were 0.3 eV from measured ones on average, and anion vacancies' 0.5 eV."}, "notes": ["Charges from +1 to −1 were calculated, in a supercell of 56 atoms whose images lie 10.0 Å apart. There, at one mean-value k-point, away from Γ, VASP relaxed ten defect structures with PBEsol, and then, with r²SCAN, the best at each charge that the defect held. A relaxation stops, often at its first step in the second functional, once it is predicted to gain under 4 meV more in the first or 8 meV in the second, and that gain is counted. One that runs out of steps may have up to 50 meV left. The size correction (after Kumagai and Oba) uses a static permittivity of 10.6.", "Only the nearest neighbours are listed, so longer bonds may be left out.", "The remaining notes are on the crystal's structure and ground state.", "The gap in r²SCAN is typically 20 to 30% too narrow, by our tests."], "caution": "Some of these results are doubtful; see the notes after them.", "values": {"host_band_gap_eV": 3.43, "stable_charges": [1, 0], "transition_levels": [{"charges": "+1/0", "above_valence_band_eV": 3.37, "below_conduction_band_eV": 0.06, "kind": "shallow donor"}]}, "structure": {"origin_choice": 2, "cell": {"a": 10.017}, "sites": [["Zn", "8a", 0.125, 0.125, 0.125], ["Al", "16d", 0.5, 0.5, 0.5], ["S", "32e", 0.2593, 0.2593, 0.2593]], "relaxed_in": "r²SCAN", "starting_structure": "a measured one from the Crystallography Open Database"}, "ground_state": {"method": "r²SCAN", "program": "our DFT code", "energy_above_hull_meV_per_atom": 0, "magnetic_order": "none"}, "notes_on_the_results": {"notes": ["VASP then ran HSE06 on three of the defect's structures and on the perfect cell, with the atoms held. Those are the states that were stable in r²SCAN or might become so, and the hybrid hasn't tested any other charge. The valence-band top is the perfect cell's highest level, moved by r²SCAN's step from its k-point to the true top, and the gap of 3.4 eV is HSE06's by our DFT code.", "As the Fermi level rises through the gap, the defect's charge goes from +1 to 0. (+1/0) is shallow: no deeper state of its electron was found, and a hydrogen-like model with a calculated band mass of 0.46 free-electron masses binds it by roughly 0.057 eV. No negative state was found to be stable in the gap (though the crossing (+1/−1) lies only 0.03 eV inside the conduction band).", "Counting from the valence-band top, the study from r²SCAN's energies, in the same gap, has (+1/0) shallow, about 0.057 eV from the conduction-band bottom by a hydrogen-like model.", "At a charge of +1, it has 4 S at 2.27 Å, where Zn had 4 S at 2.33 Å.", "In HSE06 some of the charge is in a band at a charge of 0, so that state is left out.", "These further numbers aren't settled. A state at a charge of 0 isn't counted, since some of the charge is in a band. If it is counted, then by HSE06's own states, at +1, 0 and −1, (+1/0) lies 0.05 eV below the conduction-band bottom. The energy of so spread an electron depends on the cell. At its one k-point, the perfect crystal's lowest empty level lies 0.39 eV above the conduction-band bottom, and the electron gains up to 0.13 eV by exchange with itself.", "A shallow level's depth isn't the hybrid's own, since the model takes its mass and permittivity from the study in r²SCAN. HSE06 often makes so wide a gap too narrow, by a few tenths of an eV or, in the widest, by over 2 eV, so levels may lie further from one edge or both than is given, and one just inside the true gap may be missed."]}, "run_times": {"this_property": ["Our DFT code, r²SCAN single point (14 atoms, 4×4×4 k-mesh): 5 s on 4 vCPUs (Intel Xeon).", "Our DFT code, HSE06 single point with band energies (14 atoms, 4×4×4 k-mesh, bands at 1 k-point): 45 s on 16 vCPUs (Intel Xeon).", "Our DFT code, r²SCAN single point with band energies (14 atoms, 4×4×4 k-mesh, bands at 4 k-points): 5 s on 4 vCPUs (Intel Xeon).", "Our DFT code, r²SCAN DFPT Γ-point phonons, permittivity and Born charges with their ground state (14 atoms, 4×4×4 k-mesh, further k-points of its own for the field's response): 23 s on 16 vCPUs (Intel Xeon).", "pydefect, finite-size charge corrections, 11 runs: 2 to 3 s each on 4 vCPUs, summing to 27 s.", "Its runs, timed or not, include those on the perfect crystal, and the semilocal search for the defect's structures."]}}